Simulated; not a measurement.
{"formula": "Sc2SeS2", "space_group": "Immm", "property": "point defect", "of": {"defect": "interstitial H"}, "method": {"name": "HSE06 supercell at one k-point, with the atoms held where r²SCAN left them after a search in PBEsol, and corrected for its size", "program": "VASP 6.6.1, with our DFT code for the band gap and the permittivities, and pydefect 0.10.1 for the correction", "known_error": "Hydrogen's levels were 0.09 eV from measured ones on average in eight semiconductors."}, "notes": ["Charges from +1 to −1 were calculated, in a supercell of 50 atoms whose images lie 10.9 Å apart. There, at one mean-value k-point, away from Γ, VASP relaxed ten defect structures with PBEsol, and then, with r²SCAN, the best at each charge that the defect held. A relaxation stops, often at its first step in the second functional, once it is predicted to gain under 4 meV more in the first or 8 meV in the second, and that gain is counted. One that runs out of steps may have up to 50 meV left. The size correction (after Kumagai and Oba) uses a static permittivity of 15 to 22 by axis.", "Only its likeliest places were calculated, so a lower one may have been missed. Only the nearest neighbours are listed, so longer bonds may be left out.", "The remaining notes are on the crystal's structure and ground state.", "The gap in r²SCAN is typically 20 to 30% too narrow, by our tests."], "structure": {"cell": {"a": 3.765, "b": 5.112, "c": 11.86}, "sites": [["Sc", "4i", 0, 0, 0.1631], ["Se", "2b", 0, 0.5, 0.5], ["S", "4j", 0.5, 0, 0.3098]], "relaxed_in": "r²SCAN", "starting_structure": "a calculated one, made by putting other elements into a structure from the Materials Project or the Crystallography Open Database and relaxing it with the learned potential PET-OMat"}, "values": {"host_band_gap_eV": 2.13, "stable_charges": [1, -1], "transition_levels": [{"charges": "+1/-1", "above_valence_band_eV": 1.91, "below_conduction_band_eV": 0.22}]}, "ground_state": {"method": "r²SCAN", "program": "our DFT code", "energy_above_hull_meV_per_atom": 13, "magnetic_order": "none"}, "notes_on_the_results": {"notes": ["VASP then ran HSE06 on three of the defect's structures and on the perfect cell, with the atoms held. Those are the states that were stable in r²SCAN or might become so, and the hybrid hasn't tested any other charge. The valence-band top is the perfect cell's highest level, moved by r²SCAN's step from its k-point to the true top, and the gap of 2.1 eV is HSE06's by our DFT code.", "As the Fermi level rises through the gap, the defect's charge goes from +1 to −1. (+1/−1) lies 1.91 eV above the valence-band top and 0.22 eV below the conduction-band bottom. It takes more than one electron at once (negative U), and there the charge 0 lies 0.20 eV higher by a hydrogen-like estimate.", "Counting from the valence-band top, the study from r²SCAN's energies, in the same gap, has (+1/−1) at 1.80 eV.", "At a charge of +1, it has 1 Se at 1.48 Å. At a charge of −1, it has 2 Sc at 1.93 Å."]}, "run_times": {"this_property": ["Our DFT code, r²SCAN single point (5 atoms, 72 k-points): 5 s on 4 vCPUs (AMD EPYC).", "Our DFT code, HSE06 single point with band energies (5 atoms, 72 k-points, bands at 3 k-points): 80 s on 16 vCPUs (AMD EPYC).", "Our DFT code, r²SCAN single point with band energies (5 atoms, 243 k-points, bands at 4 k-points): 9 s on 4 vCPUs (AMD EPYC).", "Our DFT code, r²SCAN DFPT Γ-point phonons, permittivity and Born charges with their ground state (5 atoms, 144 k-points, further k-points of its own for the field's response): 17 s on 16 vCPUs (AMD EPYC).", "pydefect, finite-size charge corrections, 12 runs: 2 to 3 s each on 4 vCPUs, summing to 27 s.", "Its runs, timed or not, include those on the perfect crystal, and the semilocal search for the defect's structures."]}}